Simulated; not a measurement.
{"formula": "C3HClS3", "space_group": "P2_1/c", "property": "Bader charges", "method": {"name": "r²SCAN+rVV10, with Bader's analysis of the density", "program": "our DFT code", "known_error": "In our tests on over 100 crystals, our DFT code's and VASP's mean charges of an element differed by 0.01 e in the median, and by about 0.3 e at most, in perchlorates, where our DFT code's match a calculation with all the electrons."}, "notes": ["Sites are numbered by element in the order of the structure's list, and are given only where an element's atoms differ by 0.05 e or more.", "A Bader charge is not an oxidation state: in a salt it's usually smaller, and in an alloy it also counts how the atoms share the space.", "Our own script averages the atoms' charges, and gives any maximum of the density on a bond between two like atoms of a non-metal or metalloid to those atoms.", "The remaining notes are on the crystal's structure and ground state.", "In a crystal of molecules, the gap in r²SCAN+rVV10 was typically 35 to 45% narrower than by G₀W₀ in our tests."], "structure": {"cell": {"a": 3.94, "b": 10.646, "c": 13.51, "beta": 96.09}, "sites": [["C", "4e", 0.1101, 0.1516, 0.3932], ["C", "4e", 0.1176, 0.2046, 0.4838], ["C", "4e", 0.2068, 0.6353, 0.6353], ["H", "4e", 0.2196, 0.0617, 0.3771], ["S", "4e", 0.0768, 0.6499, 0.509], ["S", "4e", 0.0904, 0.7372, 0.2038], ["S", "4e", 0.415, 0.5115, 0.6844], ["Cl", "4e", 0.3035, 0.1385, 0.5921]], "relaxed_in": "r²SCAN+rVV10", "starting_structure": "a measured one from the Crystallography Open Database"}, "values": {"mean_charges_e": {"C": -0.31, "H": 0.16, "S": 0.31, "Cl": -0.17}, "charges_of_unlike_sites_e": {"C1": -0.16, "C2": -0.09, "C3": -0.67, "S1": 0.4, "S2": 0.39, "S3": 0.15}, "mean_basin_volumes_Å3": {"C": 10.7, "H": 5.5, "S": 24.9, "Cl": 28.6}}, "ground_state": {"method": "r²SCAN+rVV10", "program": "our DFT code", "energy_above_hull_meV_per_atom": 301, "magnetic_order": "none"}, "notes_on_the_results": {"notes": ["The remaining notes are on the crystal's structure and ground state.", "Its volume ends 6% smaller than in the measured structure from which it began. The calculation leaves out thermal and zero-point expansion."]}, "run_times": {"this_property": ["Our DFT code, r²SCAN+rVV10 single point with Bader charges (32 atoms, 84 k-points): 23 s on 16 vCPUs (AMD EPYC)."]}}